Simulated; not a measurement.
{"material": "β-Al₀.₇₅In₀.₅Ga₀.₇₅O₃/β-In₀.₂₅Ga₁.₇₅O₃ on β-Al₀.₅Ga₁.₅O₃(010)", "family": "junctions of β-Ga₂O₃'s alloys", "design": {"substrate": "beta-Al0.5Ga1.5O3", "face": "010", "first": "beta-Al0.75In0.5Ga0.75O3", "second": "beta-In0.25Ga1.75O3"}, "junction": "β-Al₀.₇₅In₀.₅Ga₀.₇₅O₃/β-In₀.₂₅Ga₁.₇₅O₃ on β-Al₀.₅Ga₁.₅O₃(010)", "structure": "β-gallia", "substrate": "β-Al₀.₅Ga₁.₅O₃", "face": "(010)", "method": {"program": "dft", "version": "0.2.0 for most permittivities and relaxations of superlattices", "settings": "PAW at 520 eV. Each layer is relaxed in r²SCAN as a strained bulk crystal. Its band edges are those of a dielectric-dependent hybrid, which is PBE0 with its share of exact exchange set once to the inverse of the layer's electronic permittivity in r²SCAN. r²SCAN adds the shifts from a finer k-mesh and from spin–orbit coupling. The potentials at the atoms of an r²SCAN superlattice line up the two layers, whose middles are held while the interfaces relax, and the barriers are the mean of its two interfaces'."}, "check_against_measurements": {"summary": "The barrier for electrons was compared with 10 measured junctions of β-(Al,Ga)₂O₃ on β-Ga₂O₃ (Bhuiyan et al., 2020, 2021 and 2023; Wakabayashi et al., 2018), each a valence offset from photoemission plus measured gaps, with up to 52% Al, which was rounded to eighths. Its mean error was 0.07 eV in a value and 0.12 eV in a change between two junctions, but nine of the ten come from one laboratory and are uncertain by 0.15 to 0.2 eV, and four are on (100), which isn't offered here since its calculated value depends by up to 0.2 eV on where the alloy's cell is cut. The barrier for holes, on which the type of alignment rests, failed its check, and the face's effect, alloys with In or more Al, other substrates and the gaps are unchecked.", "properties": {"barrier for electrons": {"bar": "met", "least_change_taken_as_resolved": "0.2 eV"}}, "failed": {"barrier for holes": "an error in a change of 0.133 eV, against a bar of 0.06 and 0.125 for predicting no change"}}, "warnings": "An alloy is one small ordered cell, the interfaces are undoped, and the atoms don't vibrate. Whether a layer could be grown, or would relax its strain, separate or take another structure, is untested.", "definitions": "The barrier for electrons is the second layer's conduction edge less the first's, and that for holes is the first's valence edge less the second's. Of the four methods, the last is the result, and the only one that the check against measurements speaks of. The substrate only sets the lattice in the plane. Strain is positive under tension, against a lattice that in an alloy is interpolated linearly between calculated ones.", "barriers_from_the_first_layer_into_the_second_eV": {"r²SCAN": {"electrons": -0.144, "holes": 0.236}, "HSE06": {"electrons": -0.082, "holes": 0.239}, "dielectric-dependent hybrid": {"electrons": -0.149, "holes": 0.107}, "that hybrid with spin–orbit coupling": {"electrons": -0.149, "holes": 0.106}}, "calculated_alignment": "staggered (type II)", "layers": [{"material": "β-Al₀.₇₅In₀.₅Ga₀.₇₅O₃", "is_an_ordered_model_of_an_alloy": true, "strains_along_the_cell_vectors_in_the_plane_percent": [-1.4, -2.47], "principal_strains_in_the_plane_percent": [-3.12, -1.13], "strain_along_the_growth_percent": 1.7, "mean_bonds_A": {"In–O": 2.122, "Al–O": 1.964, "Al–O in tetrahedra": 1.79, "Ga–O in tetrahedra": 1.83}, "electronic_permittivity_r2scan": 3.52, "share_of_exact_exchange": 0.284, "orbitals_of_the_edges_r2scan": {"valence": {"O 2p": 0.988, "Ga 3d": 0.006}, "conduction": {"O 2s": 0.274, "O 2p": 0.115, "In 5s": 0.205, "In 5p": 0.018, "Al 3s": 0.09, "Al 3p": 0.006, "Ga 4s": 0.278, "Ga 4p": 0.015}}, "gap_eV": {"r²SCAN": 2.81, "HSE06": 3.878, "dielectric-dependent hybrid": 4.935, "that hybrid with spin–orbit coupling": 4.937}, "structure_before_relaxing_A": {"symbols": ["O", "O", "O", "O", "O", "O", "O", "O", "O", "O", "O", "O", "In", "In", "Al", "Al", "Al", "Ga", "Ga", "Ga"], "cell": [[5.761, 0.0, 0.0], [-2.910677, 11.787965, 0.0], [0.0, 0.0, 3.124139]], "positions": [[0.153448, 1.945014, 0.0], [2.739896, 2.039318, 0.0], [0.036881, 5.846831, 0.0], [2.813442, 5.941134, 0.0], [0.110427, 9.748647, 0.0], [2.696875, 9.842951, 0.0], [4.26878, 0.047152, 1.562069], [1.565766, 3.854665, 1.562069], [4.152213, 3.948968, 1.562069], [-1.30189, 7.838997, 1.562069], [1.284557, 7.933301, 1.562069], [-1.418457, 11.740813, 1.562069], [2.962416, 4.007908, 0.0], [-0.112093, 7.780057, 0.0], [1.343246, 1.886074, 1.562069], [1.507077, 9.901891, 1.562069], [4.318034, 1.060917, 0.0], [-1.467711, 10.727048, 0.0], [-0.012373, 4.833066, 1.562069], [2.862695, 6.954899, 1.562069]]}, "structure_after_relaxing_A": {"symbols": ["O", "O", "O", "O", "O", "O", "O", "O", "O", "O", "O", "O", "In", "In", "Al", "Al", "Al", "Ga", "Ga", "Ga"], "cell": [[5.761, 0.0, 0.0], [-2.910677, 11.787965, 0.0], [0.0, 0.0, 3.136286]], "positions": [[0.142421, 1.758416, 0.0], [2.700928, 1.80029, 0.0], [0.071555, 5.720461, 0.0], [2.809889, 6.063228, 0.0], [0.202603, 9.972514, 0.0], [2.647431, 10.000883, 0.0], [4.30786, 0.115832, 1.568143], [1.461552, 3.632492, 1.568143], [4.261969, 3.806811, 1.568143], [-1.407448, 8.006854, 1.568143], [1.386115, 8.141454, 1.568143], [-1.454738, 11.728901, 1.568143], [2.925944, 3.92761, 0.0], [-0.065261, 7.840041, 0.0], [1.261696, 1.729854, 1.568143], [1.551307, 10.079798, 1.568143], [4.30295, 0.976841, 0.0], [-1.463723, 10.786862, 0.0], [0.012362, 4.748005, 1.568143], [2.847815, 7.042504, 1.568143]]}}, {"material": "β-In₀.₂₅Ga₁.₇₅O₃", "is_an_ordered_model_of_an_alloy": true, "strains_along_the_cell_vectors_in_the_plane_percent": [-1.71, -2.36], "principal_strains_in_the_plane_percent": [-2.73, -1.56], "strain_along_the_growth_percent": 1.53, "mean_bonds_A": {"In–O": 2.125, "Ga–O": 1.998, "Ga–O in tetrahedra": 1.836}, "electronic_permittivity_r2scan": 3.79, "share_of_exact_exchange": 0.264, "orbitals_of_the_edges_r2scan": {"valence": {"O 2p": 0.984, "Ga 3d": 0.012}, "conduction": {"O 2s": 0.315, "O 2p": 0.019, "In 5s": 0.102, "Ga 4s": 0.557, "Ga 4p": 0.006}}, "gap_eV": {"r²SCAN": 2.901, "HSE06": 4.035, "dielectric-dependent hybrid": 4.893, "that hybrid with spin–orbit coupling": 4.894}, "structure_before_relaxing_A": {"symbols": ["O", "O", "O", "O", "O", "O", "O", "O", "O", "O", "O", "O", "In", "Ga", "Ga", "Ga", "Ga", "Ga", "Ga", "Ga"], "cell": [[5.761, 0.0, 0.0], [-2.910677, 11.787965, 0.0], [0.0, 0.0, 3.126479]], "positions": [[0.153448, 1.945014, 0.0], [2.739896, 2.039318, 0.0], [0.036881, 5.846831, 0.0], [2.813442, 5.941134, 0.0], [0.110427, 9.748647, 0.0], [2.696875, 9.842951, 0.0], [4.26878, 0.047152, 1.56324], [1.565766, 3.854665, 1.56324], [4.152213, 3.948968, 1.56324], [-1.30189, 7.838997, 1.56324], [1.284557, 7.933301, 1.56324], [-1.418457, 11.740813, 1.56324], [2.962416, 4.007908, 0.0], [-0.112093, 7.780057, 0.0], [1.343246, 1.886074, 1.56324], [1.507077, 9.901891, 1.56324], [4.318034, 1.060917, 0.0], [-1.467711, 10.727048, 0.0], [-0.012373, 4.833066, 1.56324], [2.862695, 6.954899, 1.56324]]}, "structure_after_relaxing_A": {"symbols": ["O", "O", "O", "O", "O", "O", "O", "O", "O", "O", "O", "O", "In", "Ga", "Ga", "Ga", "Ga", "Ga", "Ga", "Ga"], "cell": [[5.761, 0.0, 0.0], [-2.910677, 11.787965, 0.0], [0.0, 0.0, 3.133168]], "positions": [[0.119012, 1.844115, 0.0], [2.668637, 1.886749, 0.0], [0.067771, 5.902773, 0.0], [2.858566, 6.128747, 0.0], [0.121593, 9.775598, 0.0], [2.687907, 9.807754, 0.0], [4.268875, 0.014143, 1.566584], [1.487983, 3.797866, 1.566584], [4.320889, 3.897701, 1.566584], [-1.254841, 7.907499, 1.566584], [1.268369, 7.976121, 1.566584], [-1.471086, 11.669968, 1.566584], [2.970599, 4.026213, 0.0], [-0.096319, 7.82453, 0.0], [1.267121, 1.791192, 1.566584], [1.506241, 9.917993, 1.566584], [4.274555, 0.98148, 0.0], [-1.481165, 10.705176, 0.0], [0.033084, 4.926048, 1.566584], [2.885438, 7.097986, 1.566584]]}}], "superlattice": {"thicknesses_A": {"β-Al₀.₇₅In₀.₅Ga₀.₇₅O₃": 11.0, "β-In₀.₂₅Ga₁.₇₅O₃": 11.0}, "atoms_held": [2, 5, 9, 12, 16, 19, 22, 25, 29, 32, 36, 39, 44, 47, 50, 53, 58, 61, 64, 67, 71, 74, 78, 81, 85, 88, 93, 96, 100, 103, 107, 110, 113, 116, 121, 124, 127, 130, 135, 138], "structure_before_relaxing_A": {"symbols": ["O", "O", "O", "O", "O", "O", "O", "O", "O", "O", "O", "O", "O", "O", "O", "O", "O", "O", "O", "O", "O", "O", "O", "O", "O", "O", "O", "O", "O", "O", "O", "O", "O", "O", "O", "O", "O", "O", "O", "O", "O", "O", "In", "In", "In", "In", "In", "In", "In", "Al", "Al", "Al", "Al", "Al", "Al", "Al", "Al", "Al", "Al", "Al", "Ga", "Ga", "Ga", "Ga", "Ga", "Ga", "Ga", "Ga", "Ga", "Ga", "O", "O", "O", "O", "O", "O", "O", "O", "O", "O", "O", "O", "O", "O", "O", "O", "O", "O", "O", "O", "O", "O", "O", "O", "O", "O", "O", "O", "O", "O", "O", "O", "O", "O", "O", "O", "O", "O", "O", "O", "O", "O", "In", "In", "In", "Ga", "Ga", "Ga", "Ga", "Ga", "Ga", "Ga", "Ga", "Ga", "Ga", "Ga", "Ga", "Ga", "Ga", "Ga", "Ga", "Ga", "Ga", "Ga", "Ga", "Ga", "Ga", "Ga", "Ga", "Ga"], "cell": [[5.761, 0.0, 0.0], [-2.910677, 11.787965, 0.0], [0.0, 0.0, 21.943089]], "positions": [[0.142421, 1.758416, 0.0], [0.142421, 1.758416, 3.136286], [0.142421, 1.758416, 6.272572], [0.142421, 1.758416, 9.408858], [2.700928, 1.80029, 3.136286], [2.700928, 1.80029, 6.272572], [2.700928, 1.80029, 9.408858], [0.071555, 5.720461, 0.0], [0.071555, 5.720461, 3.136286], [0.071555, 5.720461, 6.272572], [0.071555, 5.720461, 9.408858], [2.809889, 6.063228, 3.136286], [2.809889, 6.063228, 6.272572], [2.809889, 6.063228, 9.408858], [0.202603, 9.972514, 0.0], [0.202603, 9.972514, 3.136286], [0.202603, 9.972514, 6.272572], [0.202603, 9.972514, 9.408858], [2.647431, 10.000883, 3.136286], [2.647431, 10.000883, 6.272572], [2.647431, 10.000883, 9.408858], [4.30786, 0.115832, 1.568143], [4.30786, 0.115832, 4.704429], [4.30786, 0.115832, 7.840715], [1.461552, 3.632492, 1.568143], [1.461552, 3.632492, 4.704429], [1.461552, 3.632492, 7.840715], [1.461552, 3.632492, 10.977001], [4.261969, 3.806811, 1.568143], [4.261969, 3.806811, 4.704429], [4.261969, 3.806811, 7.840715], [-1.407448, 8.006854, 1.568143], [-1.407448, 8.006854, 4.704429], [-1.407448, 8.006854, 7.840715], [-1.407448, 8.006854, 10.977001], [1.386115, 8.141454, 1.568143], [1.386115, 8.141454, 4.704429], [1.386115, 8.141454, 7.840715], [-1.454738, 11.728901, 1.568143], [-1.454738, 11.728901, 4.704429], [-1.454738, 11.728901, 7.840715], [-1.454738, 11.728901, 10.977001], [2.925944, 3.92761, 0.0], [2.925944, 3.92761, 3.136286], [2.925944, 3.92761, 6.272572], [2.925944, 3.92761, 9.408858], [-0.065261, 7.840041, 3.136286], [-0.065261, 7.840041, 6.272572], [-0.065261, 7.840041, 9.408858], [1.261696, 1.729854, 1.568143], [1.261696, 1.729854, 4.704429], [1.261696, 1.729854, 7.840715], [1.551307, 10.079798, 1.568143], [1.551307, 10.079798, 4.704429], [1.551307, 10.079798, 7.840715], [1.551307, 10.079798, 10.977001], [4.30295, 0.976841, 0.0], [4.30295, 0.976841, 3.136286], [4.30295, 0.976841, 6.272572], [4.30295, 0.976841, 9.408858], [-1.463723, 10.786862, 3.136286], [-1.463723, 10.786862, 6.272572], [-1.463723, 10.786862, 9.408858], [0.012362, 4.748005, 1.568143], [0.012362, 4.748005, 4.704429], [0.012362, 4.748005, 7.840715], [2.847815, 7.042504, 1.568143], [2.847815, 7.042504, 4.704429], [2.847815, 7.042504, 7.840715], [2.847815, 7.042504, 10.977001], [0.119012, 1.844115, 12.543585], [0.119012, 1.844115, 15.676753], [0.119012, 1.844115, 18.809921], [2.668637, 1.886749, 12.543585], [2.668637, 1.886749, 15.676753], [2.668637, 1.886749, 18.809921], [2.668637, 1.886749, 0.0], [0.067771, 5.902773, 12.543585], [0.067771, 5.902773, 15.676753], [0.067771, 5.902773, 18.809921], [2.858566, 6.128747, 12.543585], [2.858566, 6.128747, 15.676753], [2.858566, 6.128747, 18.809921], [2.858566, 6.128747, 0.0], [0.121593, 9.775598, 12.543585], [0.121593, 9.775598, 15.676753], [0.121593, 9.775598, 18.809921], [2.687907, 9.807754, 12.543585], [2.687907, 9.807754, 15.676753], [2.687907, 9.807754, 18.809921], [2.687907, 9.807754, 0.0], [4.268875, 0.014143, 10.977001], [4.268875, 0.014143, 14.110169], [4.268875, 0.014143, 17.243337], [4.268875, 0.014143, 20.376505], [1.487983, 3.797866, 14.110169], [1.487983, 3.797866, 17.243337], [1.487983, 3.797866, 20.376505], [4.320889, 3.897701, 10.977001], [4.320889, 3.897701, 14.110169], [4.320889, 3.897701, 17.243337], [4.320889, 3.897701, 20.376505], [-1.254841, 7.907499, 14.110169], [-1.254841, 7.907499, 17.243337], [-1.254841, 7.907499, 20.376505], [1.268369, 7.976121, 10.977001], [1.268369, 7.976121, 14.110169], [1.268369, 7.976121, 17.243337], [1.268369, 7.976121, 20.376505], [-1.471086, 11.669968, 14.110169], [-1.471086, 11.669968, 17.243337], [-1.471086, 11.669968, 20.376505], [2.970599, 4.026213, 12.543585], [2.970599, 4.026213, 15.676753], [2.970599, 4.026213, 18.809921], [-0.096319, 7.82453, 12.543585], [-0.096319, 7.82453, 15.676753], [-0.096319, 7.82453, 18.809921], [-0.096319, 7.82453, 0.0], [1.267121, 1.791192, 10.977001], [1.267121, 1.791192, 14.110169], [1.267121, 1.791192, 17.243337], [1.267121, 1.791192, 20.376505], [1.506241, 9.917993, 14.110169], [1.506241, 9.917993, 17.243337], [1.506241, 9.917993, 20.376505], [4.274555, 0.98148, 12.543585], [4.274555, 0.98148, 15.676753], [4.274555, 0.98148, 18.809921], [-1.481165, 10.705176, 12.543585], [-1.481165, 10.705176, 15.676753], [-1.481165, 10.705176, 18.809921], [-1.481165, 10.705176, 0.0], [0.033084, 4.926048, 10.977001], [0.033084, 4.926048, 14.110169], [0.033084, 4.926048, 17.243337], [0.033084, 4.926048, 20.376505], [2.885438, 7.097986, 14.110169], [2.885438, 7.097986, 17.243337], [2.885438, 7.097986, 20.376505]]}, "structure_after_relaxing_A": {"symbols": ["O", "O", "O", "O", "O", "O", "O", "O", "O", "O", "O", "O", "O", "O", "O", "O", "O", "O", "O", "O", "O", "O", "O", "O", "O", "O", "O", "O", "O", "O", "O", "O", "O", "O", "O", "O", "O", "O", "O", "O", "O", "O", "In", "In", "In", "In", "In", "In", "In", "Al", "Al", "Al", "Al", "Al", "Al", "Al", "Al", "Al", "Al", "Al", "Ga", "Ga", "Ga", "Ga", "Ga", "Ga", "Ga", "Ga", "Ga", "Ga", "O", "O", "O", "O", "O", "O", "O", "O", "O", "O", "O", "O", "O", "O", "O", "O", "O", "O", "O", "O", "O", "O", "O", "O", "O", "O", "O", "O", "O", "O", "O", "O", "O", "O", "O", "O", "O", "O", "O", "O", "O", "O", "In", "In", "In", "Ga", "Ga", "Ga", "Ga", "Ga", "Ga", "Ga", "Ga", "Ga", "Ga", "Ga", "Ga", "Ga", "Ga", "Ga", "Ga", "Ga", "Ga", "Ga", "Ga", "Ga", "Ga", "Ga", "Ga", "Ga"], "cell": [[5.761, 0.0, 0.0], [-2.910677, 11.787965, 0.0], [0.0, 0.0, 21.943089]], "positions": [[0.117056, 1.773233, 0.082948], [0.146232, 1.748791, 3.141955], [0.142421, 1.758416, 6.272572], [0.108555, 1.773301, 9.3353], [2.707705, 1.819237, 3.117641], [2.700928, 1.80029, 6.272572], [2.711386, 1.830626, 9.361005], [0.081465, 5.896105, 0.023598], [0.110904, 5.731459, 3.155781], [0.071555, 5.720461, 6.272572], [0.093041, 5.73339, 9.386977], [2.85918, 6.112587, 3.103764], [2.809889, 6.063228, 6.272572], [2.8552, 6.12079, 9.442781], [0.1468, 9.826026, 0.053762], [0.194046, 9.954282, 3.133837], [0.202603, 9.972514, 6.272572], [0.189245, 9.93934, 9.408228], [2.651872, 9.962931, 3.134815], [2.647431, 10.000883, 6.272572], [2.647149, 9.930605, 9.402161], [4.291383, 0.068829, 1.589334], [4.30786, 0.115832, 4.704429], [4.29894, 0.086921, 7.824615], [1.468777, 3.67643, 1.563667], [1.461552, 3.632492, 4.704429], [1.473828, 3.643198, 7.841068], [1.485194, 3.746214, 10.97747], [4.295208, 3.870512, 1.572185], [4.261969, 3.806811, 4.704429], [4.260148, 3.820822, 7.839997], [-1.313845, 7.943991, 1.4097], [-1.407448, 8.006854, 4.704429], [-1.40444, 8.016071, 7.853561], [-1.326, 7.952753, 11.142336], [1.340046, 8.092889, 1.4895], [1.386115, 8.141454, 4.704429], [1.367925, 8.128668, 7.851436], [-1.44633, 11.730413, 1.565269], [-1.454738, 11.728901, 4.704429], [-1.45743, 11.724716, 7.84766], [-1.450922, 11.688491, 10.980364], [2.967726, 3.96503, -0.004806], [2.933269, 3.969881, 3.125973], [2.925944, 3.92761, 6.272572], [2.944972, 3.978573, 9.418668], [-0.085563, 7.827352, 3.097059], [-0.065261, 7.840041, 6.272572], [-0.096851, 7.820153, 9.457619], [1.289361, 1.752877, 1.601597], [1.261696, 1.729854, 4.704429], [1.280642, 1.738219, 7.818776], [1.51589, 10.018758, 1.591485], [1.551307, 10.079798, 4.704429], [1.541668, 10.047639, 7.828054], [1.51009, 10.003689, 10.944646], [4.295219, 0.975243, 0.061828], [4.302491, 0.976312, 3.137428], [4.30295, 0.976841, 6.272572], [4.285159, 0.969854, 9.365009], [-1.471794, 10.784707, 3.133666], [-1.463723, 10.786862, 6.272572], [-1.480588, 10.757107, 9.400282], [0.039036, 4.834902, 1.542232], [0.012362, 4.748005, 4.704429], [0.018849, 4.748077, 7.836616], [2.868123, 7.078892, 1.509092], [2.847815, 7.042504, 4.704429], [2.845508, 7.053772, 7.845238], [2.860074, 7.08177, 11.035586], [0.11392, 1.839513, 12.52673], [0.119012, 1.844115, 15.676753], [0.120867, 1.827753, 18.824306], [2.666256, 1.861606, 12.555579], [2.668637, 1.886749, 15.676753], [2.668173, 1.878392, 18.812505], [2.719299, 1.83344, 0.058795], [0.065118, 5.905231, 12.526875], [0.067771, 5.902773, 15.676753], [0.078501, 5.908448, 18.815966], [2.826584, 6.081816, 12.573085], [2.858566, 6.128747, 15.676753], [2.857539, 6.118616, 18.805647], [2.832117, 6.073803, -0.028412], [0.143017, 9.826173, 12.496421], [0.121593, 9.775598, 15.676753], [0.126747, 9.78805, 18.825363], [2.643467, 9.91709, 12.475829], [2.687907, 9.807754, 15.676753], [2.678064, 9.837677, 18.832619], [2.660056, 9.918132, 0.076025], [4.292884, 0.04994, 10.897889], [4.26633, 0.02949, 14.103131], [4.268875, 0.014143, 17.243337], [4.279616, 0.078634, 20.459997], [1.482448, 3.792268, 14.113549], [1.487983, 3.797866, 17.243337], [1.476853, 3.767531, 20.391962], [4.300051, 3.851508, 10.98157], [4.326134, 3.906307, 14.115768], [4.320889, 3.897701, 17.243337], [4.329504, 3.896737, 20.377099], [-1.258051, 7.920551, 14.123484], [-1.254841, 7.907499, 17.243337], [-1.250859, 7.909973, 20.363229], [1.329141, 8.088361, 11.062273], [1.281929, 7.996368, 14.099495], [1.268369, 7.976121, 17.243337], [1.290854, 8.006159, 20.392703], [-1.478523, 11.661252, 14.112268], [-1.471086, 11.669968, 17.243337], [-1.458718, 11.666984, 20.383516], [2.967342, 3.978503, 12.557528], [2.970599, 4.026213, 15.676753], [2.969296, 4.006089, 18.814359], [-0.070591, 7.860741, 12.590198], [-0.096319, 7.82453, 15.676753], [-0.089182, 7.838697, 18.80584], [-0.061994, 7.85696, -0.043993], [1.239269, 1.768127, 10.930309], [1.261399, 1.778676, 14.099705], [1.267121, 1.791192, 17.243337], [1.237205, 1.770984, 20.423912], [1.522134, 9.947377, 14.088049], [1.506241, 9.917993, 17.243337], [1.523402, 9.972621, 20.421755], [4.274348, 0.959544, 12.503183], [4.274555, 0.98148, 15.676753], [4.271272, 0.968362, 18.835971], [-1.480037, 10.715649, 12.532957], [-1.481165, 10.705176, 15.676753], [-1.478789, 10.716053, 18.813667], [-1.470145, 10.733516, 0.027928], [0.021762, 4.852846, 11.005372], [0.03821, 4.929968, 14.104745], [0.033084, 4.926048, 17.243337], [0.039361, 4.930046, 20.384175], [2.890598, 7.087955, 14.113768], [2.885438, 7.097986, 17.243337], [2.892574, 7.083726, 20.371304]]}}, "run_times": ["r²SCAN relaxation of a strained layer in the DFT code, 2 runs (20 atoms): 33 to 56 s each on 16 vCPUs (AMD EPYC, Intel Xeon).", "r²SCAN bands and permittivity of a strained layer in the DFT code, 2 runs (20 atoms): 91 to 105 s each on 16 vCPUs (AMD EPYC).", "r²SCAN, HSE06, dielectric-dependent hybrid and spin–orbit levels of a strained layer in the DFT code, 2 runs (20 atoms): 78 to 94 s each on 16 vCPUs (AMD EPYC).", "r²SCAN relaxation of the superlattice (140 atoms): 122 s on 16 vCPUs (AMD EPYC)."]}